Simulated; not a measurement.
{"formula": "BiSb", "space_group": "R3m", "property": "electric field gradients and quadrupole couplings", "method": {"name": "r²SCAN+rVV10", "program": "dft", "known_error": "These runs use's own PAW data, which differ from the ground state's."}, "notes": ["Spin–orbit coupling is left out, which can move the gradients at and beside Bi and Sb. In our tests it moved some heavy elements' by next to nothing, and Bi's in Bi₂Se₃ by over half."], "caution": "Some of these results are doubtful; see the notes after them.", "structure": {"cell": {"a": 4.436, "c": 11.683}, "sites": [["Bi", "3a", 0, 0, 0], ["Sb", "3a", 0, 0, 0.4667]], "relaxed_in": "r²SCAN+rVV10", "starting_structure": "a calculated one from the Materials Project"}, "values": {"sites": {"Bi": {"Vzz_1e21_V_per_m2": -5.46, "asymmetry": 0.0, "Vzz_axis": "along c", "isotope": "209Bi", "quadrupole_coupling_size_MHz": 55.7, "highest_NQR_line_MHz": 9.28}, "Sb": {"Vzz_1e21_V_per_m2": -5.99, "asymmetry": 0.0, "isotope": "121Sb", "quadrupole_coupling_size_MHz": 78.7, "highest_NQR_line_MHz": 23.6}}}, "ground_state": {"method": "r²SCAN+rVV10", "program": "dft", "energy_above_hull_meV_per_atom": 0, "magnetic_order": "none"}, "notes_on_the_results": {"notes": ["The gradients are for atoms at rest. Vzz is the tensor's principal value of largest size. A coupling is the size of eQVzz/h, for the isotope's tabulated quadrupole moment Q (Stone, IAEA, INDC(NDS)-0833, 2021, and for Bi arXiv:2503.19488).", "By Löwdin's projections in the DFT code, Bi's p orbital along the axis of Vzz holds 1.02 electrons, and the two across it 0.97 each on average. These counts move charge from anions to cations, so they compare only between sites with like neighbours, and to about 0.03 electron. In our tests an imbalance of under 0.2 electron followed the gradient poorly.", "At Sb, a coarser mesh of k-points may change the gradient by up to a quarter, or by 0.04 × 10²¹ V/m² where it is small.", "The remaining notes are on the crystal's structure and ground state.", "The ground state's bands, in r²SCAN+rVV10, touch or overlap only slightly, and that functional can close a real gap."]}, "run_times": {"this_property": ["r²SCAN+rVV10 single point with electric field gradients (2 atoms, 25×25×25 k-mesh): 1.7 min on 4 vCPUs (Intel Xeon).", "r²SCAN+rVV10 single point with electric field gradients on a coarser k-mesh as a check (2 atoms, 6,400 k-points): 62 s on 4 vCPUs (Intel Xeon).", "r²SCAN+rVV10 single point (2 atoms, 9×9×9 k-mesh): 9 s on 4 vCPUs (AMD EPYC).", "Together these used 11 vCPU-minutes."]}}